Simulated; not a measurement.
{"formula": "Lu6WO12", "space_group": "R-3", "property": "point defect", "of": {"defect": "interstitial H"}, "method": {"name": "DD-RSH-CAM supercell at one k-point, with the atoms held where r²SCAN left them after a search in PBEsol, and corrected for its size", "program": "VASP 6.6.1, with our DFT code for the band gap and the permittivities, and pydefect 0.10.1 for the correction"}, "notes": ["Charges from +1 to −3 were calculated, in a supercell of 76 atoms whose images lie 9.6 Å apart. There, at one mean-value k-point, away from Γ, VASP relaxed 18 defect structures with PBEsol, and then, with r²SCAN, the best at each charge that the defect held. A relaxation stops, often at its first step in the second functional, once it is predicted to gain under 4 meV more in the first or 8 meV in the second, and that gain is counted. One that runs out of steps may have up to 50 meV left. The size correction (after Kumagai and Oba) uses a static permittivity of 18 to 27 by axis.", "Only its likeliest places were calculated, so a lower one may have been missed. Only the nearest neighbours are listed, so longer bonds may be left out.", "The remaining notes are on the crystal's structure and ground state.", "In a wide-gap oxide of Ti, V, Nb, Ta, Mo or W, the gap in r²SCAN is typically 0 to 15% below the measured edge of absorption, by our tests.", "With spin–orbit coupling a gap in r²SCAN is usually too narrow, so it needn't be nearer the real one than the gap without."], "caution": "Some of these results are doubtful; see the notes after them.", "structure": {"cell": {"a": 9.601, "c": 9.118}, "sites": [["Lu", "18f", 0.0395, 0.2535, 0.6422], ["W", "3a", 0, 0, 0], ["O", "18f", 0.0301, 0.2209, 0.3981], ["O", "18f", 0.0338, 0.1836, 0.8852]], "relaxed_in": "r²SCAN", "starting_structure": "a calculated one from the Alexandria database"}, "values": {"host_band_gap_eV": 5.57, "stable_charges": [1, 0, -1], "transition_levels": [{"charges": "+1/0", "above_valence_band_eV": 4.08, "below_conduction_band_eV": 1.5}, {"charges": "0/-1", "above_valence_band_eV": 5.07, "below_conduction_band_eV": 0.5}]}, "ground_state": {"method": "r²SCAN", "program": "our DFT code", "energy_above_hull_meV_per_atom": 0, "magnetic_order": "none"}, "notes_on_the_results": {"notes": ["VASP then ran DD-RSH-CAM on four of the defect's structures and on the perfect cell, with the atoms held. Those are the states that were stable in r²SCAN or might become so, and the hybrid hasn't tested any other charge. The valence-band top is the perfect cell's highest level, moved by r²SCAN's step from its k-point to the true top, and the gap of 5.6 eV is DD-RSH-CAM's by our DFT code. These values leave out spin–orbit coupling, which narrows the ground state's gap by 0.24 eV. DD-RSH-CAM's share of exact exchange falls from 100% at short range to 23% at long range, which is the inverse of the crystal's electronic permittivity, and is half way between at 0.3 Å. Where a band edge is made of d levels whose shell isn't full, DD-RSH-CAM's gap can be far too wide: by 1 to 3 eV in the monoxides from MnO to NiO (Liu et al., 2020, J. Phys.: Condens. Matter 32, 015502). In our tests it is 0.7 eV too wide in TiO₂, whose shell is empty, and in LiCoO₂, whose cobalt has no moment, it is 6.5 eV where HSE06 gives 4.2.", "As the Fermi level rises through the gap, the defect's charge goes from +1 to 0, then −1. (+1/0) lies 4.08 eV above the valence-band top and 1.50 eV below the conduction-band bottom. (0/−1) lies 5.07 eV above the valence-band top and 0.50 eV below the conduction-band bottom.", "Counting from the valence-band top, the study from r²SCAN's energies, in HSE06's gap of 4.3 eV, has (+1/0) at 3.29 eV; (0/−1) unsettled at 3.62 eV. That puts (+1/0) 1.03 eV below HSE06's conduction-band bottom. That study's energy at a charge of 0 isn't plain r²SCAN's, whose self-interaction tends to spread a carrier. The trapped electron's energy is taken from its orbital, as calculated in the same structure without that carrier.", "At a charge of +1, it has 1 O at 0.99 Å. At a charge of 0, with one unpaired electron and 90% of the atoms' spin on one W, it has 1 O at 0.99 Å. At a charge of −1, it has 3 Lu at 2.06 Å and 3 O at 2.36 Å.", "With self-interaction taken out, the study in r²SCAN traps an electron 1.03 eV from the conduction-band bottom, at a charge of 0. Methods can differ by half an eV or more on such a carrier, even on one structure.", "In the study in r²SCAN, the last electron at a charge of −1 is bound hardly more deeply, if at all, than one that traps itself in the perfect crystal, which gains 0.81 eV with its self-interaction avoided. So it may belong or pass to the host, and that charge may not be stable."], "on_the_method": {"known_error": "This sort of defect wasn't checked systematically, but donors' levels deeper than 0.1 eV were 0.4 eV from measured ones on average, and anion vacancies' 0.2 eV."}}, "run_times": {"this_property": ["Our DFT code, r²SCAN DFPT permittivity and Born charges with their ground state (19 atoms, 54 k-points, further k-points of its own for the field's response): 10 s on 16 vCPUs (AMD EPYC).", "Our DFT code, RPA@r²SCAN dielectric matrix at one q-point with its ground state (19 atoms, 4 k-points, 1,012 empty bands, 150 eV screening cutoff): 22 s on 16 vCPUs (AMD EPYC).", "Our DFT code, DD-RSH-CAM single point (19 atoms, 3×3×3 k-mesh): 47 s on 16 vCPUs (AMD EPYC).", "Our DFT code, DD-RSH-CAM's screened stand-in single point with band energies (19 atoms, 3×3×3 k-mesh, bands at 4 k-points): 2.1 min on 16 vCPUs (AMD EPYC).", "Our DFT code, r²SCAN single point (19 atoms, 54 k-points): 7 s on 4 vCPUs (AMD EPYC 9R45).", "Our DFT code, HSE06 single point with band energies (19 atoms, 3×3×3 k-mesh, bands at 4 k-points): 88 s on 16 vCPUs (AMD EPYC).", "Our DFT code, r²SCAN single point with band energies (19 atoms, 100 k-points, bands at 4 k-points): 15 s on 4 vCPUs (AMD EPYC).", "Our DFT code, r²SCAN DFPT Γ-point phonons, permittivity and Born charges with their ground state (19 atoms, 54 k-points, further k-points of its own for the field's response): 4.3 min on 4 vCPUs (Intel Xeon Platinum 8488C).", "pydefect, finite-size charge corrections, 26 runs: 2 to 6 s each on 4 vCPUs, summing to 65 s.", "Its runs, timed or not, include those on the perfect crystal, and the semilocal search for the defect's structures."]}}